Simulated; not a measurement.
{"formula": "LaHfAs2", "space_group": "R-3m", "property": "Bader charges", "method": {"name": "r²SCAN, with Bader's analysis of the density", "program": "our DFT code", "known_error": "In our tests on over 100 crystals, our DFT code's and VASP's mean charges of an element differed by 0.01 e in the median, and by about 0.3 e at most, in perchlorates, where our DFT code's match a calculation with all the electrons."}, "notes": ["A Bader charge is not an oxidation state: in a salt it's usually smaller, and in an alloy it also counts how the atoms share the space.", "Our own script averages the atoms' charges, and gives any maximum of the density on a bond between two like atoms of a non-metal or metalloid to those atoms.", "Electrons between the atoms, as in an electride, count as an atom's unless the density has a maximum there.", "The values leave out spin–orbit coupling."], "structure": {"cell": {"a": 4.041, "c": 20.308}, "sites": [["La", "3a", 0, 0, 0], ["Hf", "3b", 0, 0, 0.5], ["As", "6c", 0, 0, 0.2388]], "relaxed_in": "r²SCAN", "starting_structure": "a calculated one from the Alexandria database"}, "values": {"mean_charges_e": {"La": 1.54, "Hf": 1.8, "As": -1.67}, "mean_basin_volumes_Å3": {"La": 22.2, "Hf": 15.0, "As": 29.3}}, "ground_state": {"method": "r²SCAN", "program": "our DFT code", "energy_above_hull_meV_per_atom": 20, "magnetic_order": "none"}, "run_times": {"this_property": ["Our DFT code, r²SCAN single point with Bader charges (4 atoms, 2,704 k-points): 38 s on 4 vCPUs (Intel Xeon)."]}}